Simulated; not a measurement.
{"formula": "Ca2Co(BO3)2", "space_group": "C2/m", "property": "Bader charges", "method": {"name": "r²SCAN+U (U = 2.3 eV on Co), with Bader's analysis of the density", "program": "our DFT code", "known_error": "In our tests on over 100 crystals, our DFT code's and VASP's mean charges of an element differed by 0.01 e in the median, and by about 0.3 e at most, in perchlorates, where our DFT code's match a calculation with all the electrons."}, "notes": ["A Bader charge is not an oxidation state: in a salt it's usually smaller, and in an alloy it also counts how the atoms share the space.", "Our own script averages the atoms' charges, and gives any maximum of the density on a bond between two like atoms of a non-metal or metalloid to those atoms.", "The remaining notes are on the crystal's structure and ground state.", "In our tests on oxides, the gap in r²SCAN with a U missed measured ones by 0.5 eV on average, and was about as often too wide as too narrow.", "r²SCAN+U can choose the wrong magnetic order, or give one to a crystal that really has none."], "values": {"mean_charges_e": {"Ca": 1.63, "Co": 1.44, "B": 2.39, "O": -1.58}, "mean_basin_volumes_Å3": {"Ca": 11.4, "Co": 9.0, "B": 1.5, "O": 13.3}}, "structure": {"cell": {"a": 8.651, "b": 5.053, "c": 5.929, "beta": 117.69}, "sites": [["Ca", "4i", 0.2029, 0, 0.6832], ["Co", "2a", 0, 0, 0], ["B", "4i", 0.4497, 0, 0.2422], ["O", "4i", 0.2727, 0, 0.1349], ["O", "8j", 0.0439, 0.2663, 0.2944]], "relaxed_in": "r²SCAN+U (U = 2.3 eV on Co)", "starting_structure": "a calculated one from the Alexandria database"}, "ground_state": {"method": "r²SCAN+U", "program": "our DFT code", "energy_above_hull_meV_per_atom": 20, "magnetic_order": "antiferromagnetic"}, "run_times": {"this_property": ["Our DFT code, r²SCAN+U single point with Bader charges (22 atoms, 192 k-points, spin-polarised): 68 s on 16 vCPUs (AMD EPYC)."]}}